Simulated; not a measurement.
{"formula": "SrMg2Ir2B", "space_group": "P4/mmm", "property": "Bader charges", "method": {"name": "r²SCAN, with Bader's analysis of the density", "program": "our DFT code", "known_error": "In our tests on over 100 crystals, our DFT code's and VASP's mean charges of an element differed by 0.01 e in the median, and by about 0.3 e at most, in perchlorates, where our DFT code's match a calculation with all the electrons."}, "notes": ["A Bader charge is not an oxidation state: in a salt it's usually smaller, and in an alloy it also counts how the atoms share the space.", "Our own script averages the atoms' charges, and gives any maximum of the density on a bond between two like atoms of a non-metal or metalloid to those atoms.", "Electrons between the atoms, as in an electride, count as an atom's unless the density has a maximum there.", "The values leave out spin–orbit coupling."], "values": {"mean_charges_e": {"Sr": 1.26, "Mg": 1.3, "Ir": -1.49, "B": -0.11}, "mean_basin_volumes_Å3": {"Sr": 20.8, "Mg": 8.9, "Ir": 27.8, "B": 9.2}, "electrons_outside_the_atoms_per_formula_unit": 0.76}, "structure": {"cell": {"a": 4.22, "c": 6.281}, "sites": [["Sr", "1a", 0, 0, 0], ["Mg", "2h", 0.5, 0.5, 0.2492], ["Ir", "2e", 0, 0.5, 0.5], ["B", "1b", 0, 0, 0.5]], "relaxed_in": "r²SCAN", "starting_structure": "a calculated one from the Alexandria database"}, "ground_state": {"method": "r²SCAN", "program": "our DFT code", "energy_above_hull_meV_per_atom": 85, "magnetic_order": "none"}, "notes_on_the_results": {"notes": ["The density has maxima away from the nuclei, whose 0.76 electrons per formula unit belong to no atom.", "The basins leave out 8% of the cell, where the density is under 0.001 electrons per bohr³ or belongs to no atom."]}, "run_times": {"this_property": ["Our DFT code, r²SCAN single point with Bader charges (6 atoms, 810 k-points): 18 s on 4 vCPUs (AMD EPYC)."]}}